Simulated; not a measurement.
{"formula": "ZrTi2Au6", "space_group": "C2/m", "property": "electric field gradients and quadrupole couplings", "method": {"name": "r²SCAN", "program": "dft", "known_error": "These runs use the DFT code's usual PAW data, as the ground state did."}, "notes": ["The gradients are for atoms at rest. Vzz is the tensor's principal value of largest size. A coupling is the size of eQVzz/h, for the isotope's tabulated quadrupole moment Q (Stone, IAEA, INDC(NDS)-0833, 2021). A site's number counts its element's sites in the structure's order.", "Spin–orbit coupling is left out, which can move the gradients at and beside Au. In our tests it moved some heavy elements' by next to nothing, and Bi's in Bi₂Se₃ by over half.", "The gradients are those of the magnetic state, whose order, uneven filling of the orbitals or slight distortion can give a site a gradient or an asymmetry that the structure's symmetry forbids. Where it makes a site's atoms differ, the largest is given. An NQR line leaves out the hyperfine field of that order, which would split it.", "The remaining notes are on the crystal's structure and ground state.", "r²SCAN can give a metal moments that are too large, or that the real one lacks, and can choose the wrong order."], "caution": "Some of these results are doubtful; see the notes after them.", "values": {"sites": {"Zr": {"Vzz_1e21_V_per_m2": -1.67, "asymmetry": 0.96, "isotope": "91Zr", "quadrupole_coupling_size_MHz": 7.09, "highest_NQR_line_MHz": 1.89}, "Ti": {"Vzz_1e21_V_per_m2": 1.58, "asymmetry": 0.99, "isotope": "49Ti", "quadrupole_coupling_size_MHz": 9.43, "highest_NQR_line_MHz": 1.81}, "Au1": {"Vzz_1e21_V_per_m2": -8.71, "asymmetry": 0.11, "Vzz_axis": "along its bonds to Au and Zr", "isotope": "197Au", "quadrupole_coupling_size_MHz": 115, "highest_NQR_line_MHz": 57.7}, "Au2": {"Vzz_1e21_V_per_m2": -10.7, "asymmetry": 0.73, "Vzz_axis": "at 84° to its shortest bond (to Au)", "isotope": "197Au", "quadrupole_coupling_size_MHz": 141, "highest_NQR_line_MHz": 76.7}}}, "structure": {"cell": {"a": 4.937, "b": 15.096, "c": 4.948, "beta": 119.95}, "sites": [["Zr", "2a", 0, 0, 0], ["Ti", "4h", 0, 0.1669, 0.5], ["Au", "4i", 0.3299, 0, 0.6668], ["Au", "8j", 0.1644, 0.3324, 0.8334]], "relaxed_in": "r²SCAN", "starting_structure": "a calculated one from the Alexandria database"}, "ground_state": {"method": "r²SCAN", "program": "dft", "energy_above_hull_meV_per_atom": 95, "magnetic_order": "antiferromagnetic"}, "notes_on_the_results": {"notes": ["By Löwdin's projections in the DFT code, Au1's d orbitals hold 9.59 electrons, and dxy + dx²−y² − (dxz + dyz)/2 − dz² is +0.05, with z along the axis of Vzz; Au2's d orbitals hold 9.62 electrons, and dxy + dx²−y² − (dxz + dyz)/2 − dz² is +0.04, with z along the axis of Vzz. These counts move charge from anions to cations, so they compare only between sites with like neighbours, and to about 0.03 electron. A positive imbalance makes Vzz more positive, but uneven p orbitals, which aren't counted, often outweigh it.", "The gradient at Au1 and Au2 is less sure than the known error says. Those of linear gold(I) were 11 to 38% too small, and those of square-planar gold(III) up to 1.9 mm/s off, most of all where the measured one is near zero.", "At Zr and Ti, a coarser mesh of k-points may change the gradient by up to a quarter, or by 0.04 × 10²¹ V/m² where it is small.", "Where the asymmetry is near 1, Vzz's sign and axis say little."]}, "run_times": {"this_property": ["r²SCAN single point with electric field gradients (18 atoms, 600 k-points, spin-polarised): 6.3 min on 16 vCPUs (Intel Xeon).", "r²SCAN single point with electric field gradients on a coarser k-mesh as a check (18 atoms, 300 k-points, spin-polarised): 4.2 min on 16 vCPUs (Intel Xeon).", "r²SCAN single point (18 atoms, 300 k-points, spin-polarised): 3.3 min on 16 vCPUs (Intel Xeon).", "Together these used 3.7 vCPU-hours."]}}